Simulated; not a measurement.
{"formula": "Cd3BeS4", "space_group": "P-43m", "property": "phonon spectrum", "method": {"name": "harmonic phonons by finite displacements in r²SCAN", "program": "The DFT code for the forces and phonopy 4.13 for the interpolation, with our own scripts for the force constants and sums", "known_error": "In our tests of r²SCAN on insulators without moments, the highest optical frequency at Γ, without any longitudinal shift, was typically 1.3% from the measured one (91 crystals) and the entropy at 298 K 1.2% (62), with nine in ten within about 6 and 4%, but one soft polar mode was 30% too low."}, "notes": ["The force constants are from frozen waves at 6 distinct wavevectors, on a superlattice that is at least 19 Å across.", "The LO–TO splitting is from Born charges and ε∞ found by perturbation theory with r²SCAN.", "The optical frequencies at Γ are without the shift of the longitudinal modes.", "The sums over the modes are given whether or not the crystal survives to each temperature, and leave out anharmonicity and thermal expansion.", "An instability between the calculated wavevectors could be missed, as could a weak one to a uniform strain.", "The Debye temperature is that of a Debye spectrum with the same mean frequency, and can lie far from the usual one, which rests on the sound waves.", "The dispersion's lines are in the reciprocal axes of the conventional cell, and run from Γ up to the wave that doubles the primitive cell. A point with * is interpolated, which is least sure for the lowest branches, and can make a real mode imaginary. At ζ = 0 the longitudinal modes have their shift for that direction.", "The remaining notes are on the crystal's structure and ground state.", "The gap in r²SCAN is typically 20 to 30% too narrow, by our tests."], "values": {"has_imaginary_modes": false, "highest_frequency_cm-1": 494, "optical_frequencies_at_gamma_cm-1": [57, 57, 57, 88, 88, 88, 213, 213, 213, 267, 267, 267, 284, 284, 284, 303, 303, 312, 454, 454, 454], "highest_longitudinal_frequency_at_gamma_cm-1": 492, "frequencies_at_zone_boundary_cm-1": {"R": [45, 45, 45, 51, 51, 73, 73, 73, 131, 224, 224, 224, 251, 251, 260, 260, 260, 310, 310, 310, 323, 464, 464, 464], "M": [51, 55, 62, 62, 75, 90, 90, 96, 121, 215, 215, 224, 235, 272, 272, 274, 289, 293, 308, 308, 315, 452, 452, 471], "X": [52, 52, 61, 61, 71, 83, 102, 102, 109, 210, 215, 215, 260, 260, 277, 290, 290, 291, 292, 313, 319, 441, 441, 494]}, "dispersion_cm-1": {"(ζ, 0, 0)": {"ζ = 0": [0, 0, 0, 57, 57, 57, 88, 88, 89, 213, 213, 244, 267, 267, 275, 284, 284, 284, 303, 303, 312, 454, 454, 492], "ζ = 1/8*": [18, 18, 32, 58, 58, 59, 90, 90, 91, 214, 214, 239, 266, 266, 276, 282, 285, 285, 302, 305, 313, 453, 453, 492], "ζ = 1/4*": [34, 34, 60, 61, 61, 64, 94, 94, 95, 215, 215, 228, 263, 263, 279, 280, 287, 287, 301, 308, 315, 448, 448, 492], "ζ = 3/8*": [46, 46, 62, 62, 69, 78, 99, 99, 103, 215, 215, 216, 261, 261, 277, 285, 289, 289, 297, 312, 318, 443, 443, 493], "ζ = 1/2": [52, 52, 61, 61, 71, 83, 102, 102, 109, 210, 215, 215, 260, 260, 277, 290, 290, 291, 292, 313, 319, 441, 441, 494]}, "(ζ, ζ, 0)": {"ζ = 0": [0, 0, 0, 57, 57, 57, 88, 88, 89, 213, 213, 244, 267, 267, 275, 284, 284, 284, 303, 303, 312, 454, 454, 492], "ζ = 1/8*": [20, 29, 46, 58, 60, 62, 88, 91, 95, 213, 214, 235, 263, 266, 280, 281, 284, 285, 303, 305, 314, 452, 453, 490], "ζ = 1/4": [36, 50, 60, 64, 70, 80, 87, 96, 109, 213, 217, 221, 253, 265, 276, 283, 285, 290, 305, 308, 315, 446, 452, 485], "ζ = 3/8*": [47, 58, 61, 63, 73, 89, 92, 96, 118, 213, 215, 221, 242, 268, 272, 277, 287, 295, 307, 308, 315, 445, 452, 479], "ζ = 1/2": [51, 55, 62, 62, 75, 90, 90, 96, 121, 215, 215, 224, 235, 272, 272, 274, 289, 293, 308, 308, 315, 452, 452, 471]}, "(ζ, ζ, ζ)": {"ζ = 0": [0, 0, 0, 57, 57, 57, 88, 88, 89, 213, 213, 244, 267, 267, 275, 284, 284, 284, 303, 303, 312, 454, 454, 492], "ζ = 1/8*": [25, 25, 56, 60, 63, 63, 89, 89, 100, 214, 214, 232, 262, 262, 281, 284, 284, 284, 305, 305, 314, 452, 452, 488], "ζ = 1/4*": [42, 42, 54, 68, 68, 87, 87, 91, 120, 215, 215, 219, 256, 256, 273, 280, 280, 299, 307, 307, 315, 452, 452, 478], "ζ = 3/8*": [48, 48, 48, 60, 60, 77, 77, 89, 126, 220, 220, 222, 252, 252, 263, 269, 269, 307, 309, 309, 320, 459, 459, 469], "ζ = 1/2": [45, 45, 45, 51, 51, 73, 73, 73, 131, 224, 224, 224, 251, 251, 260, 260, 260, 310, 310, 310, 323, 464, 464, 464]}}, "density_of_states": {"bin_width_cm-1": 25, "percent_of_modes": [0, 5, 16, 12, 4, 0, 0, 0, 12, 2, 11, 11, 13, 0, 0, 0, 0, 4, 5, 3]}, "mean_frequency_cm-1": 219, "mean_frequency_by_element_cm-1": {"Cd": 101, "Be": 426, "S": 257}, "debye_temperature_of_the_mean_frequency_K": 421, "widest_gap_cm-1": 118, "branch_groups": [{"branches": 9, "range_cm-1": [0, 131], "kinetic_energy_percent": {"Cd": 85, "S": 14}}, {"branches": 12, "range_cm-1": [210, 323], "kinetic_energy_percent": {"S": 86, "Cd": 11}}, {"branches": 3, "range_cm-1": [441, 494], "kinetic_energy_percent": {"Be": 87, "S": 12}}], "zero_point_energy_meV_per_atom": 40.8, "vibrational_free_energy_meV_per_atom": {"50 K": 40, "100 K": 36, "200 K": 18, "298 K": -9, "600 K": -134, "1000 K": -359}, "vibrational_entropy_J_per_K_mol_atoms": {"50 K": 4.6, "100 K": 11.2, "200 K": 22.6, "298 K": 31.0, "600 K": 47.3, "1000 K": 59.8}, "isochoric_heat_capacity_J_per_K_mol_atoms": {"50 K": 6.9, "100 K": 12.8, "200 K": 19.7, "298 K": 22.2, "600 K": 24.2, "1000 K": 24.7}, "isochoric_specific_heat_at_298_K_J_per_g_K": 0.374, "mean_on_site_force_constant_N_per_m": {"Cd": 100, "Be": 101, "S": 136}, "rms_displacement_along_one_axis_at_298_K_Å": {"Cd": 0.119, "Be": 0.109, "S": 0.102}, "rms_displacement_along_one_axis_at_0_K_Å": {"Cd": 0.045, "Be": 0.072, "S": 0.051}}, "structure": {"cell": {"a": 5.616}, "sites": [["Cd", "3c", 0, 0.5, 0.5], ["Be", "1a", 0, 0, 0], ["S", "4e", 0.2216, 0.2216, 0.2216]], "relaxed_in": "r²SCAN", "starting_structure": "a calculated one from the Alexandria database"}, "ground_state": {"method": "r²SCAN", "program": "dft", "energy_above_hull_meV_per_atom": 51, "magnetic_order": "none"}, "notes_on_the_results": {"notes": ["The zone's boundary is listed only where a wave doubles the cell. The softest mode there has 83% of its kinetic energy on Cd and 17% on S. Cd moves furthest."]}, "run_times": {"this_property": ["r²SCAN single point, 5 runs (8 atoms, 128 k-points): 9 to 21 s each on 4 vCPUs (AMD EPYC), summing to 90 s.", "r²SCAN single point, 24 runs: from 8 s (16 atoms, 64 k-points) to 31 s (32 atoms, 32 k-points) on 16 vCPUs (AMD EPYC), summing to 8.2 min.", "r²SCAN DFPT permittivity and Born charges with their ground state (8 atoms, 5×5×5 k-mesh, further k-points of its own for the field's response): 25 s on 4 vCPUs (AMD EPYC).", "phonopy, phonon spectrum and thermal properties from given force constants (8 atoms): 3 s on 4 vCPUs (AMD EPYC).", "phonopy, phonon density of states from given force constants (8 atoms): 3 s on 4 vCPUs (AMD EPYC).", "phonopy, phonon dispersion from given force constants (8 atoms): 2 s on 4 vCPUs (AMD EPYC).", "Together these used 2.3 vCPU-hours."]}}